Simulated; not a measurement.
{"formula": "Zr3Mn7Fe2", "space_group": "R-3m", "property": "magnetic moments under pressure", "method": {"name": "r²SCAN, from cells of slightly less and more volume with the shape and atoms relaxed, at 0 K", "program": "dft", "known_error": "In our tests of r²SCAN on three strongly magnetic metals, the net moment's fall with pressure was within 12% of the measured one in two of them, but three times too small in YFe₂, and in 29 crystals whose d ln m/d ln V was 1 or more, another meta-GGA found no magnetic order in half, and typically differed by a factor of two in the rest."}, "notes": ["r²SCAN can give V, Cr or Mn moments that are too large, or that the real metal lacks, and may then make it far too soft. In one test, on ten metals in which a third or more of the atoms were of those elements and had at least 1 μB, three bulk moduli were 24 to 43% below the measured ones, and the rest within 18%.", "The remaining notes are on the crystal's structure and ground state.", "r²SCAN puts the magnetic metals Cr, Fe and Co too low in energy beside many of their compounds, so one that has been made can seem unstable, most of all where that element is among its competing phases.", "A non-collinear magnetic order, of which none was calculated, may be lower.", "r²SCAN can give a metal moments that are too large, or that the real one lacks, and can choose the wrong order.", "r²SCAN's large moments on Mn made several metals' volumes over 5% too large in our tests."], "caution": "The crystal's structure or ground state is in some doubt; see the notes after the results.", "values": {"log_moment_slope_with_log_volume": 1.46, "hydrostatic_bulk_modulus_GPa": 89.5}, "structure": {"cell": {"a": 5.072, "c": 24.721}, "sites": [["Zr", "3a", 0, 0, 0], ["Zr", "6c", 0, 0, 0.1431], ["Mn", "3b", 0, 0, 0.5], ["Mn", "18h", 0.1652, 0.8348, 0.2534], ["Fe", "6c", 0, 0, 0.3338]], "relaxed_in": "r²SCAN", "starting_structure": "a calculated one from the Alexandria database"}, "ground_state": {"method": "r²SCAN", "program": "dft", "energy_above_hull_meV_per_atom": 115, "magnetic_order": "ferrimagnetic"}, "notes_on_the_results": {"notes": ["With 2% less and more volume (steps of 0.02 in ln V), and the shape and atoms relaxed, in the same magnetic order, the pressure changes by +1.86 and −1.72 GPa, which is a bulk modulus of 89.5 GPa. Each 1% of volume changes a by 0.35% and c by 0.30%.", "The integral of the spin density's size, which is 2.43 μB per atom, changes by −2.98% when squeezed and by +2.87% when stretched, so d ln m/d ln V is 1.46. The net moment changes by −0.056 and +0.070 μB per formula unit.", "The remaining notes are on the crystal's structure and ground state.", "In its magnetic order, a distortion strains the crystal by up to 2.9% and shifts atoms by up to 0.07 Å, which is averaged out in the structure that is given."]}, "run_times": {"this_property": ["r²SCAN relaxation in a fixed cell, 7 runs (12 atoms, 500 k-points, spin-polarised): from 83 s (2 steps) to 2.9 min (5 steps) on 16 vCPUs (Intel Xeon), summing to 14 min."]}}